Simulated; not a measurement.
{"formula": "PbMnBr6", "space_group": "P-31m", "property": "magnetic ground state among collinear orders", "method": {"name": "r²SCAN+U+rVV10 (U = 1.7 eV on Mn)", "program": "dft", "known_error": "On oxides and halides with a U in our tests, it told rightly whether a magnet has a net moment or is an antiferromagnet in 158 of 184, missed measured ordered moments by 0.3 μB on average, and gave an order to 10 of 11 that really have none. Its competing phases and elements may have used any of our builds. Put on one zero, their energies agreed within 0.13 meV per atom in nine of ten, but about one magnetic run in fifty ended in another state."}, "notes": ["The moments are spins alone, and a site's is that within a sphere whose radius is about 0.4 of its atom's shortest bond.", "The values with spin–orbit coupling rest on a further run, with no atom moved and the spins started along c. All the others leave it out.", "In our tests on five chlorides and bromides, the gap in r²SCAN with a U was up to 1.5 eV too narrow."], "caution": "Some of these results are doubtful; see the notes after them.", "structure": {"cell": {"a": 6.487, "c": 7.28}, "sites": [["Pb", "1a", 0, 0, 0], ["Mn", "1b", 0, 0, 0.5], ["Br", "6k", 0.3153, 0, 0.3038]], "relaxed_in": "r²SCAN+U+rVV10 (U = 1.7 eV on Mn)", "starting_structure": "a calculated one from the Alexandria database"}, "values": {"magnetic_order": "ferromagnetic", "kind_of_order_is_decided_in_this_method": true, "net_moment_μB_per_formula_unit": 3.0, "magnetisation_T": 0.13, "site_moments_μB": {"Mn": 3.6, "Br": -0.1}, "with_spin_orbit": {"sizes_of_spin_moments_μB": {"Mn": 3.61}, "net_spin_moment_μB_per_formula_unit": 3.04}, "without_it_on_the_same_k_points": {"sizes_of_spin_moments_μB": {"Mn": 3.59}, "net_spin_moment_μB_per_formula_unit": 3.0}, "list_of_orders": [{"order": "parallel spins", "energy_meV_per_magnetic_atom": 0}, {"order": "spins opposed in none of the Mn–Mn pairs at 6.49 Å and all at 7.28 Å", "energy_meV_per_magnetic_atom": 1.5}, {"order": "spins opposed in 1/3 of the Mn–Mn pairs at 6.49 Å and none at 7.28 Å", "energy_meV_per_magnetic_atom": 6.4}, {"order": "spins opposed in 2/3 of the Mn–Mn pairs at 6.49 Å and all at 7.28 Å", "energy_meV_per_magnetic_atom": 12.1}]}, "ground_state": {"method": "r²SCAN+U+rVV10", "program": "dft", "energy_above_hull_meV_per_atom": 167}, "notes_on_the_results": {"notes": ["By their coarse meshes of k-points, the list's energies can be several meV off.", "The crystal's relaxation began in space group C2/m with 8 atoms in the primitive cell, and ended within 0.03 Å of the higher symmetry of space group P-31m.", "This is the lowest state found from nine collinear starts. The list's distances and energies, per Mn, are from rougher runs with fewer k-points, on the structure relaxed from parallel spins. With the two compared states relaxed and with the full k-points, the best other state lies 1.4 meV per Mn higher. The list leaves out further states, from +12.9 up.", "The electrons with a U may settle in several states, and this is the lowest that a search found in this cell."]}}